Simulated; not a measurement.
{"formula": "Sr3Ga3SbSi2O14", "space_group": "P321", "property": "point defect", "of": {"defect": "N on O's site", "site": ["O", "6g", 0.094, 0.2223, 0.7711]}, "method": {"name": "r²SCAN supercell at one k-point, searched from several starting structures in PBEsol, corrected for its size, and set against HSE06's band edges", "program": "VASP 6.6.1, with our DFT code for the band edges and the permittivity, our DFT code for the search for higher spins, and pydefect 0.10.1 for the correction", "known_error": "Twenty-four acceptors' levels were 0.26 eV from measured ones on average, and mostly too deep; formation energies were 0.5 eV off for Schottky and Frenkel pairs, nearly all in halides, and a like calculation of neutral oxygen vacancies was 0.8 eV off."}, "notes": ["The remaining notes are on the crystal's structure and ground state.", "The gap in r²SCAN is typically 20 to 30% too narrow, by our tests."], "caution": "Some of these results are doubtful; see the notes after them.", "structure": {"cell": {"a": 8.286, "c": 5.091}, "sites": [["Sr", "3e", 0.4324, 0, 0], ["Ga", "3f", 0.7493, 0, 0.5], ["Sb", "1a", 0, 0, 0], ["Si", "2d", "1/3", "2/3", 0.4674], ["O", "2d", "1/3", "2/3", 0.7812], ["O", "6g", 0.094, 0.2223, 0.7711], ["O", "6g", 0.1681, 0.6952, 0.3348]], "relaxed_in": "r²SCAN", "starting_structure": "a calculated one from the Materials Cloud three-dimensional crystals database, as copied in the data set Massive Atomic Diversity"}, "values": {"host_band_gap_eV": 5.51, "stable_charges": null, "transition_levels": [{"charges": "+3/+2", "above_valence_band_eV": null, "below_conduction_band_eV": null}, {"charges": "+2/+1", "above_valence_band_eV": null, "below_conduction_band_eV": null}, {"charges": "+1/0", "above_valence_band_eV": null, "below_conduction_band_eV": null}, {"charges": "0/-1", "above_valence_band_eV": 2.71, "below_conduction_band_eV": 2.81}], "formation_energy_with_fermi_level_at_valence_band_top_eV": {"+3": null, "+2": 0.02, "+1": null, "0": 3.12, "-1": 5.82}, "formation_energy_with_fermi_level_in_mid_gap_eV": 3.07, "growth_for_these_energies": {"favours_the_defect": "most", "chemical_potentials_from_elements_at_0_K_eV": {"N": -1.03, "O": -2.7}, "in_equilibrium_with": ["N₂ gas at 1000 K and 1 bar", "elemental Sb", "solid Sr₂Ga₂SiO₇ (structure by analogy)", "solid SrGa₂Si₂O₈ from the Materials Project", "solid SrSiO₃ from the Materials Project"]}, "unpaired_electrons": {"+3": null, "+2": 1, "+1": 0, "0": 1, "-1": 0}, "capture_of_a_carrier": {"charge_before": 0, "captures": "electron", "zero_phonon_line_eV": 2.81, "relaxation_energy_eV": null, "mean_phonon_energy_meV": null, "huang_rhys_factor": null, "classical_barrier_to_nonradiative_capture_eV": null, "emission_peak_if_radiative_eV": null, "emission_width_at_300_K_eV": null}}, "ground_state": {"method": "r²SCAN", "program": "our DFT code", "energy_above_hull_meV_per_atom": 0, "magnetic_order": "none"}, "notes_on_the_results": {"notes": ["Charges from +3 to −1 were calculated, in a supercell of 69 atoms whose images lie 9.7 Å apart. There, at one mean-value k-point, away from Γ, VASP relaxed 18 defect structures with PBEsol, and then, with r²SCAN, the best at each charge that the defect held. A relaxation stops, often at its first step in the second functional, once it is predicted to gain under 4 meV more in the first or 8 meV in the second, and that gain is counted. One that runs out of steps may have up to 50 meV left. The size correction (after Kumagai and Oba) uses a static permittivity of 10.7 to 16.2 by axis. Of three sites it is on the one that is lowest at a charge of −1, by 0.45 and 1.26 eV in PBEsol. Its other charges were started only there, and on another site its levels may differ.", "Aligned by the mean electrostatic potential, HSE06's valence-band top lies 0.83 eV below r²SCAN's, and its conduction-band bottom 0.33 eV above r²SCAN's, whose gap is 4.35 eV with the supercell's settings. These values leave out spin–orbit coupling, which hardly changes the ground state's gap. Unless it is said below, a deep level stays put while those edges move, so its depth changes by that edge's shift.", "At a charge of −1, it has 2 Ga at 1.84 to 2.16 Å, 1 Sb at 2.01 Å and 1 Sr at 2.59 Å, where O had 1 Ga at 1.83 Å, 1 Sb at 1.98 Å and 1 Sr at 2.52 Å, and lies 0.4 Å off the site. At a charge of 0, with one unpaired electron and 79% of the atoms' spin on one N, it has 1 Ga at 1.87 Å, 1 Sb at 2.04 Å and 1 Sr at 2.56 Å, where O had 1 Ga at 1.83 Å, 1 Sb at 1.98 Å and 1 Sr at 2.52 Å. At a charge of +2, with one unpaired electron and 73% of the atoms' spin on one N, it has 1 O at 1.40 Å, 1 Ga at 1.94 Å and 1 Sr at 2.71 Å, where O had 1 Ga at 1.83 Å, 1 Sb at 1.98 Å and 1 Sr at 2.52 Å (of which 1 Sb is now 2.54 Å away), and lies 0.7 Å off the site, and one O atom has moved 1.2 Å towards the defect's site. At a charge of +3, with two unpaired electrons and 70% of the atoms' spin on one N, it has 1 O at 1.30 Å and 1 Sr at 2.64 Å, where O had 1 Ga at 1.83 Å, 1 Sb at 1.98 Å and 1 Sr at 2.52 Å (of which 1 Ga is now 2.31 Å away and 1 Sb is now 3.12 Å away), and lies 1.2 Å off the site, and 2 O atoms have moved 0.7 to 0.8 Å towards the defect's site.", "Where a closed shell's last filled and first empty orbitals lay close in energy and were at least partly localised, our DFT code relaxed it in r²SCAN both without spin and as a triplet. For the charge of +3, where they lay 0.78 eV apart, the triplet was then relaxed in VASP too, and there it lies 0.53 eV lower than the closed shell, and so takes its place. No state with opposed spins and no net moment was sought.", "At a charge of 0 the defect can capture an electron from the conduction-band bottom, which frees 2.81 eV. The energy that the atoms then give to phonons is too sensitive to the small forces that were left on the initial structure, so it isn't given, and nor is what follows from it. Any error in HSE06's gap passes into these energies. The electron is taken from its band's edge, though by this method it first traps itself in this crystal, by 0.32 eV, which would lower the zero-phonon line by as much.", "The closed shell at a charge of +1 came out unstable beside a stable open one, from whose structure it wasn't started. So a lower form or spin of it may have been missed, and its energy and levels aren't settled.", "These numbers aren't settled, and are only for information. With the Fermi level at the valence-band top, the formation energy came out at 2.02 eV at a charge of +1. Counted from the valence-band top, the runs put the level (+2/0) at 1.55 eV.", "N₂ and O₂ are taken as no richer than at 1000 K and 1 bar, and all else is at 0 K. With the Fermi level near enough to the valence-band top its energy is below zero, so it would form until it had pushed the Fermi level back.", "By this method, the last hole at a charge of +3 is bound hardly more deeply, if at all, than one that traps itself in the perfect crystal, which gains 1.07 eV with its self-interaction avoided. So it may belong or pass to the host, and that charge may not be stable. Its structure at a charge of +1 isn't described here, and may differ by bonds that are broken or made. Each charge's spin was chosen at a k-point that splits degenerate levels, and in PBEsol unless another came close there or a triplet was run as above, so a higher one may be the true one. Only the nearest neighbours are listed, so longer bonds may be left out. HSE06 often makes so wide a gap too narrow, by a few tenths of an eV or, in the widest, by over 2 eV, so levels may lie further from one edge or both than is given, and one just inside the true gap may be missed. The edges' error also passes into the formation energies of charged states, and of those with a shallow or localised carrier.", "With two or more holes, this defect may have a lower structure than the search found, since the atoms around it can then bond or move in more ways than were tried. So the values that this is likeliest to change aren't given, and the others are for the structures that were found."]}, "run_times": {"this_property": ["Our DFT code, r²SCAN single point (23 atoms, 36 k-points): 17 s on 4 vCPUs (AMD EPYC).", "Our DFT code, HSE06 single point with band energies (23 atoms, 36 k-points, bands at 2 k-points): 90 s on 16 vCPUs (AMD EPYC).", "Our DFT code, r²SCAN single point with band energies (23 atoms, 72 k-points, bands at 4 k-points): 17 s on 4 vCPUs (AMD EPYC).", "Our DFT code, r²SCAN DFPT Γ-point phonons, permittivity and Born charges with their ground state (23 atoms, 36 k-points, further k-points of its own for the field's response): 61 s on 16 vCPUs (AMD EPYC).", "pydefect, finite-size charge corrections, 23 runs: 2 to 3 s each on 4 vCPUs, summing to 48 s.", "Our DFT code, r²SCAN relaxation of a supercell's atoms, to compare its spins, 2 runs (69 atoms, 1 k-point): 2.8 min (5 steps) and 4.6 min (spin-polarised, 8 steps) on 4 vCPUs (Intel Xeon).", "Its runs, timed or not, include those on the perfect crystal, and any on an element, but not those behind its hull of competing phases."]}}